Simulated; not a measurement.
{"formula": "Ca2AuZn3Al4", "space_group": "P-4m2", "property": "electric field gradients and quadrupole couplings", "method": {"name": "r²SCAN", "program": "dft", "known_error": "These runs use's own PAW data, which differ from the ground state's."}, "notes": ["The gradients are for atoms at rest. Vzz is the tensor's principal value of largest size. A coupling is the size of eQVzz/h, for the isotope's tabulated quadrupole moment Q (Stone, IAEA, INDC(NDS)-0833, 2021). A site's number counts its element's sites in the structure's order.", "Spin–orbit coupling is left out, which can move the gradients at and beside Au. In our tests it moved some heavy elements' by next to nothing, and Bi's in Bi₂Se₃ by over half."], "structure": {"cell": {"a": 4.201, "c": 10.984}, "sites": [["Ca", "2g", 0, 0.5, 0.2496], ["Au", "1a", 0, 0, 0], ["Zn", "1b", 0.5, 0.5, 0], ["Zn", "2g", 0, 0.5, 0.6385], ["Al", "1c", 0.5, 0.5, 0.5], ["Al", "1d", 0, 0, 0.5], ["Al", "2g", 0, 0.5, 0.8662]], "relaxed_in": "r²SCAN", "starting_structure": "a calculated one from the Alexandria database"}, "values": {"sites": {"Ca": {"Vzz_1e21_V_per_m2": 0.86, "asymmetry": 0.08, "isotope": "43Ca", "quadrupole_coupling_size_MHz": 0.853, "highest_NQR_line_MHz": 0.183}, "Au": {"Vzz_1e21_V_per_m2": -8.54, "asymmetry": 0.0, "Vzz_axis": "along c", "isotope": "197Au", "quadrupole_coupling_size_MHz": 113, "highest_NQR_line_MHz": 56.4}, "Zn1": {"Vzz_1e21_V_per_m2": -2.2, "asymmetry": 0.0, "isotope": "67Zn", "quadrupole_coupling_size_MHz": 6.48, "highest_NQR_line_MHz": 1.94}, "Zn2": {"Vzz_1e21_V_per_m2": -1.58, "asymmetry": 0.1, "isotope": "67Zn", "quadrupole_coupling_size_MHz": 4.65, "highest_NQR_line_MHz": 1.39}, "Al1": {"Vzz_1e21_V_per_m2": -0.91, "asymmetry": 0.0, "isotope": "27Al", "quadrupole_coupling_size_MHz": 3.22, "highest_NQR_line_MHz": 0.965}, "Al2": {"Vzz_1e21_V_per_m2": -0.86, "asymmetry": 0.0, "isotope": "27Al", "quadrupole_coupling_size_MHz": 3.06, "highest_NQR_line_MHz": 0.919}, "Al3": {"Vzz_1e21_V_per_m2": 0.52, "asymmetry": 0.79, "isotope": "27Al", "quadrupole_coupling_size_MHz": 1.86, "highest_NQR_line_MHz": 0.509}}}, "ground_state": {"method": "r²SCAN", "program": "dft", "energy_above_hull_meV_per_atom": 54, "magnetic_order": "none"}, "notes_on_the_results": {"notes": ["By Löwdin's projections in the DFT code, Au's d orbitals hold 9.61 electrons, and dxy + dx²−y² − (dxz + dyz)/2 − dz² is +0.02, with z along the axis of Vzz. These counts move charge from anions to cations, so they compare only between sites with like neighbours, and to about 0.03 electron. A positive imbalance makes Vzz more positive, but uneven p orbitals, which aren't counted, often outweigh it.", "The gradient at Au is less sure than the known error says. Those of linear gold(I) were 11 to 38% too small, and those of square-planar gold(III) up to 1.9 mm/s off, most of all where the measured one is near zero.", "At Ca, Zn1, Zn2, Al1, Al2 and Al3, a coarser mesh of k-points may change the gradient by up to a quarter, or by 0.04 × 10²¹ V/m² where it is small."]}, "run_times": {"this_property": ["r²SCAN single point with electric field gradients (10 atoms, 1,960 k-points): 55 s on 4 vCPUs (Intel Xeon).", "r²SCAN single point with electric field gradients on a coarser k-mesh as a check (10 atoms, 968 k-points): 46 s on 4 vCPUs (Intel Xeon).", "r²SCAN single point (10 atoms, 432 k-points): 22 s on 4 vCPUs (AMD EPYC).", "Together these used 8.2 vCPU-minutes."]}}